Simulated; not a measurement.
{"formula": "NbWO5", "space_group": "C2/c", "property": "refractive index and optical absorption", "method": {"name": "r²SCAN+U by independent particles, moved to HSE06's gap, without excitons, local fields, phonons or spin–orbit coupling", "program": "dft", "known_error": "We have no test on magnets, and in our tests on 54 other crystals with direct gaps over 1.2 eV, it missed the refractive index measured below the gap by 3% on average."}, "notes": ["In a magnet one shift for all transitions is crude, and those within an ion's own shell, which colour many such crystals, are missing. Its magnetic order, with its orbitals, has less symmetry than the given structure, and so adds to any difference between polarisations. Domains, or warmth, would average that part out. If p, d or f levels of W form a band edge, spin–orbit coupling mixes them, which can brighten a weak or forbidden transition, though not one that parity forbids, and can shrink the spread between polarisations.", "Spin–orbit coupling, which is left out, may change the gap and this spectrum.", "The onsets share the error of HSE06's gap. In our one test on a magnet of a 4d or 5d metal HSE06's gap was about 2 eV wider than the measured one, and in 44 magnetic insulators of 3d metals it missed by 0.7 eV on average.", "The remaining notes are on the crystal's structure and ground state.", "The gap in r²SCAN+U may be too narrow, but a U on Mo or W can also open a gap in a crystal that is really a metal.", "The magnetic orders were compared without spin–orbit coupling, which is strong on W, and can change which is lowest.", "r²SCAN+U can choose the wrong magnetic order, or give one to a crystal that really has none.", "A U can give moments to a compound with one d electron that really has none, as it does the metal SrVO₃, and VO₂, whose ions really pair."], "caution": "Some of these results are doubtful; see the notes after them.", "structure": {"cell": {"a": 8.444, "b": 6.241, "c": 7.198, "beta": 115.28}, "sites": [["Nb", "4e", 0, 0.4767, 0.25], ["W", "4a", 0, 0, 0], ["O", "4e", 0, 0.142, 0.25], ["O", "8f", 0.0183, 0.3141, 0.9512], ["O", "8f", 0.2438, 0.032, 0.633]], "relaxed_in": "r²SCAN+U (U = 3 eV on W)", "starting_structure": "a calculated one from the Alexandria database"}, "values": {"refractive_index_at_long_wavelengths": 2.57, "electronic_permittivity": 6.6, "refractive_index_at_589_nm": 2.81, "refractive_index_at_589_nm_by_polarisation": {"along c": 2.54, "along b": 2.71, "perpendicular to the bc plane": 3.15}, "birefringence_at_long_wavelengths": 0.466, "birefringence_at_589_nm": 0.613, "abbe_number": null, "onset_of_direct_absorption_at_1_per_μm_eV": 2.39, "onset_above_band_gap_eV": 1.34, "onset_of_direct_absorption_at_10_per_μm_eV": 2.87, "direct_absorption_at_589_nm_per_μm": 0.36, "efficiency_of_an_ideal_solar_cell_0.5_μm_thick_by_direct_absorption_percent": 15.4}, "ground_state": {"method": "r²SCAN+U", "program": "dft", "energy_above_hull_meV_per_atom": 32, "magnetic_order": "antiferromagnetic"}, "notes_on_the_results": {"notes": ["Every transition is moved down by 0.26 eV, which makes the least direct gap 1.06 eV, as in HSE06. That is also its band gap, to within 0.02 eV.", "The transition across r²SCAN+U's least direct gap is forbidden or nearly so: its Kane energy 2|p|²/m is under 0.01 eV. The first transition at that point whose mean Kane energy is 1 eV or more lies 2.01 eV higher.", "Direct absorption that is under 1 per μm, but can still matter in a thick piece, begins at the least direct gap of 1.06 eV.", "Some polarisation reaches 1 per μm at 1.28 eV, but from 1.85 to 2.31 eV none does, and only at 2.59 eV do they all.", "Up to 8 eV, the mean ε₂, smoothed, has peaks of 0.31 at 1.5 eV, 7.2 at 3.3 eV and 8.2 at 5.2 eV.", "Light of 589 nm lies above the direct gap, so the index there is the real part of a complex one, which we haven't tested and which can change fast with the wavelength. The mean index rises by 0.3891 from 656 to 486 nm, for an Abbe number of 4.7, which doesn't count, since the crystal absorbs at or near those wavelengths.", "Sunlight (AM1.5G) offers 45.9 mA/cm² above the band gap of 1.05 eV, of which a film 500 nm thick on a mirror, with no reflection at its front, absorbs 22.7. With only the radiative loss of a perfect absorber with that gap, a film's efficiency would be 15.4%.", "A weaker band lies below the main absorption, and the onset at 1 per μm may be either's.", "HSE06 can hold up moments and open a false gap in a compound of a 4d or 5d metal that is really a metal, as many ruthenates and molybdates are.", "The remaining notes are on the crystal's structure and ground state.", "Two compounds that might be among its lowest competing phases, W₈O₂₁ (from the Materials Project, space group Pbam, with 116 atoms in its primitive cell) and W₂₅O₇₃ (from the Materials Project, space group P2/c, with 196 atoms in its primitive cell), went uncalculated, so the energy above the hull may be too low."]}, "run_times": {"this_property": ["HSE06 single point with band energies, 2 runs (28 atoms, 30 k-points, bands at 9 k-points, spin-polarised): 8.1 to 9.0 min each on 16 vCPUs (AMD EPYC).", "PBEsol+U single point, 2 runs (28 atoms, 9 k-points, spin-polarised): 7 to 9 s each on 4 vCPUs (AMD EPYC).", "PBEsol+U search for the lowest filling of the orbitals (28 atoms, 9 k-points, spin-polarised, light settings): 40 s on 4 vCPUs (AMD EPYC).", "r²SCAN+U single point with independent-particle optics, 2 runs (28 atoms, 144 k-points, spin-polarised): 57 s (1 k-point for the optics, 76 empty bands) and 65 min (117 empty bands) on 16 vCPUs (AMD EPYC).", "Together these used 22 vCPU-hours."]}}